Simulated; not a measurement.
{"fragment": "SiHOC(CH3)(CHC(CH3)(O))", "formula": "SiC5H8O2", "face": "CoSi₂(110)", "about": "Part of a network of reactions for the thermal atomic layer deposition of CoSi2 on itself. The slab was cut from the crystal at rev-vdW-DF2's lattice (a = 5.349 Å), and is 7.6 Å thick, with its lowest 60% of atoms held and Co and Si outermost. In rev-vdW-DF2 its surface energy is 16% above that of the lowest face that was tried, (111), at chemical potentials midway between those of the film's equilibria with its two neighbouring solids. In rev-vdW-DF2's tests of this slab with Cl, CO and an adatom, a finer k-mesh than the energies' moved an energy of adsorption by up to 0.03 eV (1.8%), a wider cell (where the site was the same) by 0.02 eV (1.3%), and more held layers by 0.03 eV (1.8%), where the percentages are of those energies' mean size.", "method": "Plane-wave PAW DFT. rev-vdW-DF2 made the structures and vibrations, from starts that learned potentials proposed, and r²SCAN+rVV10, optB88-vdW and RPBE are single points on those structures. optB88-vdW is close kin to rev-vdW-DF2, so their agreement shows little, and RPBE has no dispersion, so it binds large fragments too weakly. A star marks what is adsorbed. Each fragment is alone in its cell on a clean face, where a film that grows is crowded and rough. Energies are electronic, with no zero-point energy unless they say so. The slab is Co30Si60, with its lowest 54 atoms held, in a cell of 1.21 nm² by 25 Å, with a dipole correction. Its k-mesh is 2×2 shifted for structures and 3×3 shifted for energies, which are extrapolated from a Gaussian smearing of 0.2 eV. Each energy had a search for lower electronic states. rev-vdW-DF2's also tested for a magnet, and the other methods have spin only where it found one. Free molecules and solids were relaxed in rev-vdW-DF2 too, in cells and meshes of their own, and each method has one cutoff for them and the slab. Atoms count as bonded within 1.22 times the sum of their covalent radii plus 0.1 Å, and hollows of different stacking aren't told apart. Wavenumbers are with the slab held still, so by the reduced mass the stretch of a bond to one of its atoms is too low, by up to about half where that atom is much the lighter.", "search": "The learned potential PET-MAD relaxed 112 starts, which were made by docking it at random sites. It then tried 96 changes to the lowest. Another learned potential relaxed 144 more starts. DFT relaxed 5 of the proposed structures.", "known_errors": ["Against 9 binding energies of H, O and small molecules on Ru, Rh and Ir, derived from measurements, the mean absolute error was 0.33 eV (29% of the mean size) in rev-vdW-DF2, 0.49 (43%) in r²SCAN+rVV10, 0.33 (29%) in optB88-vdW and 0.29 (25%) in RPBE. In rev-vdW-DF2, all of them were too strong. RPBE's error is mostly that of NH₃ and two alkanes, which it binds too weakly or not at all. In rev-vdW-DF2, 7 differences between them of over 0.2 eV (0.61 on average) were 25% off, and 100% had the right sign. So rev-vdW-DF2 missed our pass mark (0.2 eV and 25%, with differences under 50% off and 85% right in sign). Trends between faces are barely tested. No measured case had a halogen, a precursor or a large ligand, or was on Mo or a compound.", "A random 75 early fragments were searched again, about three times as hard and from another seed. In rev-vdW-DF2 that found a state over 0.1 eV lower (3% of a mean formation energy) in 6 of them, by at most 0.8 eV. The larger ones among them had had about 50 to 65 starts on PET-MAD, where later ones have 112."], "first_starts_that_became_something_else_on_PET-MAD": {"SiOC(CH3)(CHC(CH3)(O))* + H*": 13, "cyclo[C(CH3)CHC(CH3)OSiHO]*": 10, "acac* + SiH*": 4, "cyclo[C(CH3)(CHC(CH3)(O))OSiH]*": 3, "others": 7}, "formation_energy_eV": {"reaction": "5 CH4(g) + 2 H2O(g) + SiH4(g) → SiHOC(CH3)(CHC(CH3)(O))* + 10 H2(g)", "rev-vdW-DF2": 2.96, "r²SCAN+rVV10": 3.23, "optB88-vdW": 2.93, "RPBE": 5.79, "range": "2.86 eV, 77% of their mean size (0.30 eV without RPBE)", "signs": "agree"}, "in_rev-vdW-DF2": {"bonded": "C to 1 Co (×2); O to 1 Si (×2); C to 1 Si; Si to 1 Co and 2 Si", "bonds_to_the_slab_Å": {"C5–Co(s)": [2.09], "O6–Si(s)": [1.72], "C7–Co(s)": [2.1], "C9–Si(s)": [1.94], "O14–Si(s)": [1.96], "Si15–Co(s)": [2.18], "Si15–Si(s)": [2.4, 2.75]}, "own_bonds_Å": {"C1–C5": 1.5, "C5–O6": 1.42, "C5–C7": 1.43, "C7–C9": 1.51, "C9–C10": 1.51, "C9–O14": 1.5, "O14–Si15": 1.76, "Si15–H16": 1.5}, "bader_charge_e": -1.65, "bader_charges_e": {"C1": 0.04, "C5": 0.38, "O6": -1.29, "C7": -0.14, "C9": -0.19, "C10": 0.03, "O14": -1.39, "Si15": 1.41}, "work_function_eV": {"clean": 5.09, "with_it": 4.4}, "d_band_centre_of_the_bonded_atoms_when_clean_eV": -1.17, "largest_move_of_a_slab_atom_Å": 0.31, "poses_and_their_eV_above_it_on_the_structures_mesh": [["C to 1 Co (×2); O to 1 Si (×2); C to 1 Si; Si to 1 Co and 2 Si", 0.0], ["C to 1 Co (×2); O to 1 Si; C to 1 Si; Si to 1 Co and 2 Si", 0.01], ["C to 1 Si (×3); O to 1 Si; Si to 1 Co and 2 Si", 0.03], ["C to 1 Co (×2); O to 1 Si; C to 1 Si; Si to 1 Co and 1 Si", 0.06], ["C to 1 Co and 1 Si; O to 1 Si; C to 1 Si (×2); Si to 1 Co and 1 Si", 0.21]], "structure_Å": "C1 0.00 0.00 2.98; H2 0.90 0.53 2.62; H3 -0.80 0.73 3.14; H4 0.25 -0.48 3.94; C5 -0.42 -1.07 2.01; O6 0.66 -1.94 1.72; C7 -1.78 -1.51 1.97; H8 -2.46 -0.90 2.57; C9 -2.21 -2.93 1.70; C10 -1.81 -3.94 2.76; H11 -0.72 -3.95 2.85; H12 -2.25 -3.67 3.73; H13 -2.15 -4.95 2.48; O14 -3.70 -3.03 1.53; Si15 -5.12 -2.01 1.71; H16 -5.12 -1.58 3.14; Co(s) -1.25 -0.64 0.14; Si(s) 0.62 -2.24 0.03; Si(s) -1.62 -3.13 -0.13; Si(s) -4.38 -4.01 -0.03; Co(s) -6.30 -2.72 0.02; Si(s) -5.57 -0.35 0.03"}, "run_times": ["a search for a fragment's poses with the learned potential PET-MAD (106 atoms): 1,585 s on 16 vCPUs (Intel Xeon).", "relaxations with a learned potential, and not DFT (106 atoms): 41 s on one shared H100.", "rev-vdW-DF2 relaxation of a slab, 6 runs (90 to 106 atoms): 25 to 290 s each on 16 vCPUs (AMD EPYC, Intel Xeon).", "rev-vdW-DF2 single point on a slab, with a search for lower electronic states, 4 runs (90 to 106 atoms): 59 to 470 s each on 16 vCPUs (AMD EPYC, Intel Xeon).", "r²SCAN+rVV10 single point on a slab, with a search for lower electronic states, 2 runs (90 to 106 atoms): 132 to 227 s each on 16 vCPUs (AMD EPYC).", "optB88-vdW single point on a slab, with a search for lower electronic states, 2 runs (90 to 106 atoms): 154 to 186 s each on 16 vCPUs (Intel Xeon).", "RPBE single point on a slab, with a search for lower electronic states, 2 runs (90 to 106 atoms): 38 to 52 s each on 16 vCPUs (AMD EPYC, Intel Xeon).", "rev-vdW-DF2 force constants of an adsorbate by finite differences in the DFT code, 3 runs (106 atoms): 379 to 2,044 s each on 16 vCPUs (AMD EPYC, Intel Xeon)."]}